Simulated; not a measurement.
{"formula": "Ba2MgTaO6", "space_group": "Fm-3m", "property": "relaxed structure and formation energy", "method": {"name": "r²SCAN", "program": "dft", "known_error": "On oxides and halides in our tests, it missed measured formation enthalpies by 0.07 eV per atom and volumes by 1% on average. Its competing phases and elements may have used any of our builds. Put on one zero, their energies agreed within 0.13 meV per atom in nine of ten, but about one magnetic run in fifty ended in another state."}, "notes": ["A learned potential took the relaxation's first steps, and DFT finished it. No distortion of lower symmetry was looked for, except any that an order of spins or orbitals brings, so the crystal may be unstable against one.", "The values with spin–orbit coupling rest on a further run, with no atom moved and the spins started along c. All the others leave it out.", "The hull is built from a list of measured and predicted phases of these elements, in the same method. Most of those were relaxed by a learned potential and then loosely by DFT, which in a few left the potential's cell as it was.", "In our tests the cohesive energies of 22 transition metals missed by 0.4 eV per atom on average, and a compound carries its elements' errors in proportion.", "The states at the Fermi level are averaged over about 0.1 eV.", "The formation energy is relative to bcc Ba, hcp Mg, bcc Ta and O₂ molecules.", "Our list of phases has no other structure of this formula, so none was compared.", "r²SCAN can give a metal moments that are too large, or that the real one lacks, and can choose the wrong order."], "caution": "Some of these results are doubtful; see the notes after them.", "values": {"formation_energy_eV_per_atom": -3.017, "energy_above_hull_meV_per_atom": 77, "cohesive_energy_eV_per_atom": 6.1, "band_gap_eV": 0.0, "states_at_fermi_level_per_eV_per_atom": 0.48, "unenhanced_sommerfeld_coefficient_mJ_per_K2_per_mol_of_atoms": 1.13, "density_g_per_cm3": 6.94, "volume_Å3_per_atom": 13.78, "magnetic_order": "ferromagnetic", "kind_of_order_is_decided_in_this_method": true, "net_moment_μB_per_formula_unit": 1.0, "formation_energy_with_spin_orbit_eV_per_atom": -3.016, "band_gap_with_spin_orbit_eV": 0.0, "states_at_fermi_level_with_spin_orbit_per_eV_per_atom": 0.49, "dimensions_of_bonding": 3, "is_polar": false, "nearest_neighbours_Å": {"Ta–O": 1.99, "Mg–O": 2.11, "Ba–O": 2.9}, "neighbours": {"Ba": "12 O at 2.90 Å [BaO₁₂ cuboctahedron]", "Mg": "6 O at 2.11 Å [MgO₆ octahedron]", "Ta": "6 O at 1.99 Å [TaO₆ octahedron]", "O": "1 Ta at 1.99 Å, 1 Mg at 2.11 Å and 4 Ba at 2.90 Å"}, "shortest_distances_of_other_pairs_Å": {"Ba–Mg": 3.55, "Ba–Ta": 3.55}, "lowest_mixture_of_other_formulas": [{"formula": "Ba3MgTa2O9", "space_group": "P-3m1", "share_of_atoms": 0.75, "formation_energy_eV_per_atom": -3.311, "structure_is_from": "the Materials Project"}, {"formula": "BaO2", "space_group": "I4/mmm", "share_of_atoms": 0.15, "formation_energy_eV_per_atom": -2.087, "structure_is_from": "the Materials Project"}, {"formula": "MgO", "space_group": "Fm-3m", "share_of_atoms": 0.1, "formation_energy_eV_per_atom": -2.973, "structure_is_from": "the Materials Project"}], "energy_above_that_mixture_meV_per_atom": 77}, "structure": {"cell": {"a": 8.199}, "sites": [["Ba", "8c", 0.25, 0.25, 0.25], ["Mg", "4a", 0, 0, 0], ["Ta", "4b", 0.5, 0.5, 0.5], ["O", "24e", 0.2572, 0, 0]], "relaxed_in": "r²SCAN", "before_relaxation": {"source": "a calculated one from the Alexandria database", "space_group": "Fm-3m", "cell": {"a": 8.289}, "sites": [["Ba", "8c", 0.25, 0.25, 0.25], ["Mg", "4a", 0, 0, 0], ["Ta", "4b", 0.5, 0.5, 0.5], ["O", "24e", 0.2575, 0, 0]]}}, "notes_on_the_results": {"notes": ["Through its 12 O, Ba shares faces with 6 Ba, 4 Mg and 4 Ta, and corners with 12 Ba. Through its 6 O, Mg shares faces with 8 Ba, and corners with 6 Ta. Through its 6 O, Ta shares faces with 8 Ba, and corners with 6 Mg.", "The crystal's carriers and moments are those of holes in its anions' p bands. A functional without exact exchange spreads such holes too far, and so can a hybrid on the same symmetric structure. A real crystal would probably trap them, on single anions or in bonds between two, and not be a magnetic metal."]}, "run_times": {"relaxation_and_ground_state": ["The learned potential PET-MAD, first guess at the structure, which DFT may not use (10 atoms): 11 s on 4 vCPUs (Intel Xeon).", "r²SCAN single point, 10 runs: from 7 s (10 atoms, 6×6×6 k-mesh, light settings) to 30 s (20 atoms, 108 k-points, spin-polarised, light settings) on 4 vCPUs (AMD EPYC), summing to 2.8 min.", "r²SCAN single point (20 atoms, 108 k-points, spin-polarised, light settings): 13 s on 16 vCPUs (AMD EPYC).", "r²SCAN relaxation (10 atoms, 7×7×7 k-mesh, spin-polarised, 4 steps): 10 s on 16 vCPUs (AMD EPYC).", "r²SCAN single point with band energies (10 atoms, 9×9×9 k-mesh, bands at 72 k-points, spin-polarised): 10 s on 16 vCPUs (AMD EPYC).", "r²SCAN single point with band energies (10 atoms, 9×9×9 k-mesh, bands at 2 k-points, spin-polarised): 17 s on 4 vCPUs (AMD EPYC).", "r²SCAN single point with density of states (10 atoms, 5×5×5 k-mesh, 10×10×10 k-mesh for the density of states, spin-polarised): 18 s on 4 vCPUs (AMD EPYC).", "r²SCAN+SOC single point with density of states (10 atoms, 5×5×5 k-mesh, 10×10×10 k-mesh for the density of states): 18 s on 16 vCPUs (AMD EPYC).", "Together these used 28 vCPU-minutes."]}}